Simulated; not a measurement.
{"formula": "AgSbSe2F6", "space_group": "C2/c", "property": "dielectric response", "method": {"name": "r²SCAN perturbation theory, at 0 K", "program": "dft", "known_error": "In our tests against measurements, in r²SCAN, electronic permittivities under 5, in transition metals' compounds, were typically 10% off (4 crystals), and static ones under 20 were 4% off (85, mostly measured at room temperature)."}, "notes": ["The indices and the reflectance, at normal incidence, hold well below the gap and above the vibrations, and the polarisability is by Clausius and Mossotti's relation. A single permittivity is a mean over directions, and the single index and the reflectance follow from the mean electronic permittivity. The principal indices are listed lowest first, and the birefringence is their spread.", "Tensors have x along a and y in the plane of a and b, and a Born tensor is that of the atom at its site's listed position, with a row for each direction of the field. An element's sites are numbered in the structure's order.", "The listed frequencies are harmonic, at Γ and transverse, with each degenerate set given once. Stability away from Γ wasn't calculated.", "The values leave out spin–orbit coupling.", "The remaining notes are on the crystal's structure and ground state.", "r²SCAN puts Cu's and Ag's filled d levels too high, so such a compound's gap is typically 1 to 2 eV too narrow, and can close."], "caution": "Some of these results are doubtful; see the notes after them.", "structure": {"cell": {"a": 21.846, "b": 10.665, "c": 10.721, "beta": 118.8}, "sites": [["Ag", "4e", 0, 0.026, 0.25], ["Ag", "8f", 0.1686, 0.4756, 0.6555], ["Sb", "4c", 0.25, 0.25, 0], ["Sb", "4d", 0.25, 0.25, 0.5], ["Sb", "4e", 0, 0.4749, 0.25], ["Se", "8f", 0.0461, 0.1727, 0.6067], ["Se", "8f", 0.0673, 0.1616, 0.0873], ["Se", "8f", 0.1045, 0.0285, 0.5332], ["F", "4e", 0, 0.2974, 0.25], ["F", "4e", 0, 0.6524, 0.25], ["F", "8f", 0.0519, 0.4764, 0.4518], ["F", "8f", 0.0846, 0.474, 0.2407], ["F", "8f", 0.1653, 0.2874, 0.5024], ["F", "8f", 0.1694, 0.1514, 0.8953], ["F", "8f", 0.1931, 0.3803, 0.0102], ["F", "8f", 0.2056, 0.1182, 0.3692], ["F", "8f", 0.2251, 0.3644, 0.3469], ["F", "8f", 0.2397, 0.3202, 0.8277]], "relaxed_in": "r²SCAN", "starting_structure": "a measured one from the Crystallography Open Database"}, "values": {"static_permittivity": 6.58, "electronic_permittivity": 2.93, "ionic_permittivity": 3.65, "refractive_index": 1.71, "principal_refractive_indices": [1.687, 1.696, 1.753], "birefringence": 0.066, "reflectance_below_the_gap": 0.069, "electronic_polarisability_Å3_per_formula_unit": 17.1, "static_permittivity_tensor": [[7.88, 0, -0.87], [0, 6.13, 0], [-0.87, 0, 5.73]], "electronic_permittivity_tensor": [[2.91, 0, -0.1], [0, 2.88, 0], [-0.1, 0, 3.01]], "born_charges_e": [{"site": "Ag1", "mean": 0.94, "tensor": [[0.79, 0, -0.53], [0, 0.6, 0], [-0.62, 0, 1.43]]}, {"site": "Ag2", "mean": 1.48, "tensor": [[1.43, -0.04, 0.02], [-0.02, 1.51, 0.03], [0.1, 0.02, 1.49]]}, {"site": "Sb1", "mean": 4.58, "tensor": [[4.99, 0.53, 0.5], [0.69, 4.37, 0.13], [0.19, 0.38, 4.39]]}, {"site": "Sb2", "mean": 4.53, "tensor": [[5.05, 0.54, 0.28], [0.51, 4.14, 0.21], [0.01, 0.35, 4.41]]}, {"site": "Sb3", "mean": 4.6, "tensor": [[3.91, 0, 0.04], [0, 5.69, 0], [-0.33, 0, 4.19]]}, {"site": "Se1", "mean": 0.19, "tensor": [[0.22, -0.31, 0.08], [-0.22, 0.14, 0.06], [0.09, 0.27, 0.21]]}, {"site": "Se2", "mean": 0.1, "tensor": [[0.11, -0.26, 0.1], [-0.14, 0.05, 0.01], [0.19, 0.17, 0.14]]}, {"site": "Se3", "mean": 0.17, "tensor": [[0.19, -0.01, 0.03], [0, 0.37, 0.03], [-0.05, 0.04, -0.05]]}, {"site": "F1", "mean": -1.07, "tensor": [[-0.66, 0, 0.1], [0, -1.8, 0], [0.22, 0, -0.76]]}, {"site": "F2", "mean": -1.17, "tensor": [[-0.69, 0, 0.15], [0, -2.03, 0], [0.27, 0, -0.78]]}, {"site": "F3", "mean": -0.99, "tensor": [[-0.68, 0, -0.1], [-0.02, -0.89, 0.05], [-0.12, 0, -1.42]]}, {"site": "F4", "mean": -1.0, "tensor": [[-1.42, -0.04, 0.06], [-0.04, -0.89, -0.01], [0.15, 0, -0.68]]}, {"site": "F5", "mean": -1.05, "tensor": [[-1.51, 0.01, 0.05], [-0.03, -0.92, -0.11], [0.03, -0.14, -0.72]]}, {"site": "F6", "mean": -1.07, "tensor": [[-1.23, -0.45, -0.35], [-0.45, -0.89, -0.29], [-0.32, -0.25, -1.1]]}, {"site": "F7", "mean": -0.99, "tensor": [[-1.12, 0.37, 0.05], [0.31, -1.13, -0.12], [0.08, -0.15, -0.72]]}, {"site": "F8", "mean": -1.03, "tensor": [[-0.98, -0.17, -0.24], [-0.14, -0.97, -0.38], [-0.13, -0.36, -1.14]]}, {"site": "F9", "mean": -1.0, "tensor": [[-0.83, -0.14, -0.04], [-0.14, -1.0, 0.36], [0.01, 0.35, -1.15]]}, {"site": "F10", "mean": -1.01, "tensor": [[-0.87, -0.15, 0.06], [-0.16, -0.87, 0.3], [0.1, 0.29, -1.3]]}], "infrared_active_frequencies_cm-1": [18, 22, 24, 26, 31, 33, 34, 36, 37, 38, 43, 43, 46, 48, 51, 53, 58, 60, 63, 67, 70, 83, 84, 87, 90, 94, 96, 96, 100, 103, 105, 109, 114, 127, 163, 163, 165, 168, 171, 172, 174, 175, 178, 178, 179, 179, 181, 182, 186, 190, 191, 211, 212, 257, 257, 257, 261, 261, 262, 263, 263, 264, 264, 265, 266, 268, 271, 274, 276, 278, 279, 281, 284, 286, 295, 552, 566, 611, 612, 615, 617, 620, 621, 624, 625, 625, 637, 639, 645, 650, 654, 656, 665], "permittivity_that_each_adds": [0.43, 0.05, 0.02, 0.56, 0.2, 0.03, 0.0, 0.09, 0.05, 0.02, 0.02, 0.11, 0.0, 0.02, 0.17, 0.06, 0.07, 0.04, 0.05, 0.01, 0.0, 0.03, 0.07, 0.0, 0.1, 0.14, 0.14, 0.09, 0.01, 0.04, 0.11, 0.01, 0.0, 0.02, 0.0, 0.0, 0.0, 0.0, 0.0, 0.0, 0.0, 0.0, 0.0, 0.01, 0.0, 0.0, 0.0, 0.0, 0.02, 0.0, 0.0, 0.0, 0.0, 0.07, 0.03, 0.01, 0.02, 0.0, 0.03, 0.08, 0.0, 0.02, 0.04, 0.09, 0.0, 0.03, 0.06, 0.03, 0.02, 0.0, 0.01, 0.01, 0.0, 0.0, 0.0, 0.0, 0.0, 0.0, 0.0, 0.02, 0.0, 0.02, 0.05, 0.05, 0.02, 0.01, 0.01, 0.04, 0.0, 0.01, 0.03, 0.0, 0.0], "other_optical_frequencies_cm-1": [18, 20, 21, 26, 28, 33, 34, 38, 40, 45, 49, 50, 52, 53, 54, 55, 57, 61, 61, 64, 65, 68, 70, 77, 82, 90, 93, 96, 100, 105, 106, 112, 113, 116, 117, 120, 132, 158, 162, 167, 175, 195, 253, 254, 255, 256, 256, 257, 258, 259, 261, 263, 264, 265, 265, 267, 270, 271, 271, 272, 275, 276, 276, 277, 281, 292, 539, 539, 549, 552, 555, 555, 558, 561, 569, 576, 615, 615, 619, 620, 620, 624, 636, 648], "highest_polar_longitudinal_frequency_cm-1": 675}, "ground_state": {"method": "r²SCAN", "program": "dft", "energy_above_hull_meV_per_atom": 0, "magnetic_order": "none"}, "notes_on_the_results": {"notes": ["Of the 3.65 that the ions add to the mean permittivity, 0.56 comes from the vibration at 26 cm⁻¹ (kinetic energy 68% Ag, 13% F and 10% Se) and 0.43 from that at 18 cm⁻¹ (31% Se, 31% F, 22% Ag and 17% Sb). The polar vibrations' mean frequency, weighted by what each adds and taken over inverse squares, is 35 cm⁻¹.", "The lowest optical vibration's kinetic energy is 31% Se, 31% F, 22% Ag and 17% Sb, and the highest one's 77% F and 23% Sb.", "The lowest frequency is too near zero to tell whether the crystal would distort, since for such a vibration a real one under 20 cm⁻¹ can't be told from an imaginary one.", "The structure's symmetry forbids piezoelectricity."]}, "run_times": {"this_property": ["r²SCAN DFPT Γ-point phonons, permittivity and Born charges with their ground state (60 atoms, 16 k-points, further k-points of its own for the field's response): 26 min on 16 vCPUs (Intel Xeon)."]}}